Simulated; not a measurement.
{"formula": "Ca2Ga2Al", "space_group": "C2/m", "property": "plasma frequency and Fermi velocity", "method": {"name": "r²SCAN", "program": "The DFT code and BoltzTraP2 26.3.1", "known_error": "In our tests on 28 metals, its plasma frequencies missed the measured ones by 13% in the median and were mostly too high, most of all in the magnets Fe and FeSn, at 1.7 and 2.6 times the measured."}, "notes": ["BoltzTraP2 interpolated the bands from 707 irreducible k-points. The sums over the Fermi surface are at 300 K, without spin–orbit coupling. The plasma frequency is Drude's, unscreened. All electrons are taken to have one mean free path λ, which isn't calculated. Correlations that make electrons heavier are left out."], "values": {"plasma_frequency_eV": 3.04, "rms_fermi_velocity_1e5_m_per_s": 4.57, "resistivity_times_mean_free_path_1e-16_ohm_m2": 26.0, "lowest_plasma_frequency_eV": 2.16, "highest_plasma_frequency_eV": 4.02, "resistivity_times_mean_free_path_along_best_axis_1e-16_ohm_m2": 15.0, "resistivity_times_mean_free_path_along_worst_axis_1e-16_ohm_m2": 49.5}, "structure": {"cell": {"a": 11.083, "b": 4.414, "c": 10.876, "beta": 118.63}, "sites": [["Ca", "4i", 0.0009, 0, 0.3268], ["Ca", "4i", 0.1878, 0, 0.1057], ["Ga", "4i", 0.3631, 0, 0.4427], ["Ga", "4i", 0.4842, 0, 0.1135], ["Al", "4i", 0.281, 0, 0.6442]], "relaxed_in": "r²SCAN", "starting_structure": "a calculated one from the Alexandria database"}, "ground_state": {"method": "r²SCAN", "program": "dft", "energy_above_hull_meV_per_atom": 4, "magnetic_order": "none"}, "notes_on_the_results": {"notes": ["The plasma frequency is 4.02 eV along b, 2.63 at 7° from [101] and 2.16 at 6° from [10−1], with a root mean square of 3.04. On their own k-mesh, these sums have 0.40 states per eV and atom at the Fermi level.", "The resistivity times λ is 15.0 × 10⁻¹⁶ Ω m² along b, 34.8 at 16° from the normal to the ab plane and 49.5 at 16° from a, with a harmonic mean of 26.0."]}, "run_times": {"this_property": ["r²SCAN single point with band energies, 5 runs (10 atoms, 240 k-points): from 11 s (bands at 128 k-points) to 24 s (bands at 320 k-points) on 16 vCPUs (AMD EPYC), summing to 89 s.", "BoltzTraP2, band interpolation and Boltzmann transport, 3 runs (10 atoms): from 4 s (5 bands, 128 irreducible k-points) to 5 s (6 bands, 257 irreducible k-points) on 4 vCPUs (AMD EPYC), summing to 13 s.", "Together these used 25 vCPU-minutes."]}}